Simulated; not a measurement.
{"formula": "NaVSi2O6", "space_group": "C2/c", "property": "the elastic constants, and the bulk, shear and Young's moduli", "method": {"name": "small strains, starting from the crystal as relaxed in SCAN", "program": "VASP 6.6.1", "run_in": "SCAN", "as_run": ["VASP strained the relaxed crystal, in SCAN."], "in_general": "The cell is strained slightly along each independent direction, its atoms are relaxed, and the elastic constants are read from the stresses, in the ground state's own method and magnetic order. The moduli are Hill's means for a dense polycrystal at 0 K. They say how a perfect crystal gives at first, and nothing of when it yields or breaks. Our DFT code, VASP or ABINIT gives the forces and stresses, and our own scripts fit the constants to them. Outside our DFT code they also relax the atoms, and they correct VASP's stress for its cutoff."}, "notes": ["VASP strained the relaxed crystal, in SCAN."], "values": {"bulk_modulus_in_GPa": 127, "shear_modulus_in_GPa": 76, "Young's_modulus_in_GPa": 190}, "structure": {"cell": {"a": 9.632, "b": 8.684, "c": 5.287, "beta": 106.65}, "sites": [["Na", "4e", 0, 0.1988, 0.25], ["V", "4e", 0, 0.5931, 0.25], ["Si", "8f", 0.2078, 0.0912, 0.7579], ["O", "8f", 0.1165, 0.4185, 0.148], ["O", "8f", 0.1367, 0.2577, 0.6892], ["O", "8f", 0.147, 0.0106, 0.9855]], "relaxed_in": "SCAN", "starting_structure": "a measured one from the Crystallography Open Database"}, "notes_on_the_results": {"notes": ["Elastic constants in GPa (atoms relaxed under strains of about 1%, x along a and y in the plane of a and b): C₁₁ = 230, C₁₂ = 95.2, C₁₃ = 56.6, C₂₂ = 212, C₂₃ = 63.4, C₃₃ = 291, C₄₄ = 67.8, C₅₅ = 53.8, C₆₆ = 102, C₁₅ = 13.0, C₂₅ = 17.6, C₃₅ = 16.1, C₄₆ = −3.3.", "A polycrystal, by Hill's mean: bulk modulus 127 GPa, shear modulus 75.9 GPa, Young's modulus 190 GPa, Poisson's ratio 0.25."]}, "run_times": {"this_calculation": ["The learned potential PET-OMat, finite-difference Hessian to precondition DFT's relaxation, 9 runs (40 atoms): 15 to 23 s each on 4 vCPUs (AMD EPYC), summing to 2.7 min.", "VASP, SCAN relaxation in a fixed cell for the elastic constants, 9 runs (40 atoms, 54 k-points, spin-polarised): from 47 min (5 steps) to 3.9 h (13 steps) on 32 vCPUs, summing to 17 h.", "Together these used 545 vCPU-hours."]}}